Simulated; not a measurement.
{"material": "amorphous Ge₄₀Sb₂₉Se₃₁", "nominal_atomic_percent": {"Ge": 40.0, "Sb": 29.0, "Se": 31.0}, "how_its_cells_were_made": "A learned potential (a NEP) cooled 6 melts of about 100 atoms (starting temperature 1200 K) at 0.7 K/ps, under 0.3 GPa, and another, PET-MAD, annealed them. VASP, in r²SCAN+rVV10 without spin, then relaxed each glass's atoms and volume at 0 K. The melts were cooled under a load, which was chosen to bring six trial glasses near their measured densities. So fast a quench leaves more disorder than a real glass has, and the composition may really crystallise or unmix.", "cell": "Number 1 of 6. One cell's values scatter about the glass's.", "atoms_in_the_cell": {"Ge": 39, "Sb": 28, "Se": 30}, "structure": {"method": "A learned potential's quench, last relaxed in r²SCAN+rVV10 by our DFT code.", "cubic_cell_side_angstrom": 13.904, "positions_angstrom": {"Ge": [[7.43, 11.37, 12.81], [11.29, 4.48, 8.39], [10.76, 10.05, 13.85], [9.03, 6.15, 11.63], [10.93, 12.36, 5.01], [10.2, 11.33, 10.13], [3.59, 5.62, 1.48], [12.64, 12.25, 3.2], [9.01, 6.94, 0.09], [2.38, 4.3, 10.58], [3.54, 10.56, 10.81], [2.1, 10.69, 12.85], [1.12, 3.71, 3.42], [9.08, 9.88, 11.78], [9.99, 0.85, 8.01], [7.03, 13.02, 5.6], [13.67, 0.09, 1.67], [7.09, 5.51, 3.48], [8.64, 0.92, 11.3], [7.96, 13.36, 7.89], [12.55, 0.44, 13.27], [6.62, 7.87, 0.8], [5.83, 0.35, 2.49], [0.75, 11.47, 4.43], [4.88, 6.47, 7.29], [4.65, 5.0, 3.58], [5.42, 12.09, 11.52], [2.5, 11.52, 8.74], [7.27, 6.56, 6.39], [2.16, 13.63, 2.13], [7.74, 1.2, 1.22], [12.78, 10.34, 12.28], [4.02, 8.87, 3.8], [3.31, 11.93, 0.79], [10.79, 6.0, 6.39], [7.01, 3.39, 0.28], [8.41, 4.97, 1.49], [8.51, 13.53, 13.35], [13.54, 3.24, 8.38]], "Sb": [[8.71, 3.46, 12.13], [3.06, 2.06, 7.75], [3.44, 2.78, 4.38], [10.95, 0.04, 10.34], [2.49, 13.41, 4.8], [1.91, 4.7, 7.97], [12.71, 5.4, 12.75], [3.75, 1.82, 1.66], [5.34, 11.57, 2.5], [0.0, 7.36, 4.97], [3.79, 7.88, 10.19], [5.03, 5.14, 13.18], [7.47, 8.05, 10.48], [6.4, 0.29, 9.91], [0.21, 13.05, 8.96], [11.23, 9.97, 6.26], [5.92, 2.6, 8.05], [2.38, 9.38, 7.09], [0.11, 1.05, 6.76], [7.63, 10.34, 1.32], [11.29, 1.02, 5.74], [11.33, 8.29, 3.84], [4.41, 2.81, 11.63], [11.37, 6.34, 10.4], [11.17, 3.1, 13.6], [2.11, 0.85, 10.29], [4.69, 11.58, 5.48], [10.58, 3.85, 2.39]], "Se": [[10.69, 12.8, 0.19], [1.24, 5.12, 1.48], [4.99, 8.91, 7.72], [0.35, 2.76, 10.85], [0.62, 8.86, 13.08], [13.6, 4.72, 5.06], [11.47, 7.17, 0.37], [12.74, 7.28, 7.3], [7.89, 4.4, 5.48], [8.69, 12.12, 4.07], [1.72, 9.72, 3.1], [0.37, 12.33, 12.32], [1.42, 8.12, 9.16], [5.94, 4.24, 10.06], [6.31, 1.22, 4.69], [9.31, 3.07, 8.6], [2.4, 6.22, 12.01], [9.11, 7.38, 7.68], [12.3, 10.11, 9.89], [3.84, 8.02, 1.4], [3.58, 6.61, 5.05], [13.74, 10.74, 6.56], [9.54, 1.5, 2.77], [7.29, 7.76, 4.26], [8.75, 11.13, 8.18], [12.37, 10.1, 2.16], [4.38, 12.79, 7.93], [5.77, 8.48, 12.43], [13.32, 2.02, 3.09], [4.33, 13.53, 13.15]]}}, "density": {"method": "The volume that VASP's r²SCAN+rVV10 gave after the learned potential's quench.", "known_error": "It was about 4% under the measured density in 32 chalcogenide glasses and films.", "g_per_cm3": 5.32}, "thermal_conductivity": {"method": "Calculated by the harmonic theory of Allen and Feldman, in r²SCAN+rVV10 without spin, by our plane-wave PAW DFT code. That relaxed the cell's atoms again at its volume, to 0.003 eV/Å, and found its force constants by perturbation theory, at 300 eV and Γ. They were interpolated to 4×4×4 wavevectors. The long-ranged forces of the Born charges are left out in this cell, where the filled and empty levels at that k-point, which may be a defect's, lie within 0.5 eV, and the levels there are smeared by 0.05 eV. A mode's diffusivity sums its couplings to the others by the heat flux, and we gave that sum's delta function a Gaussian's standard deviation of 0.42 meV, which is four spacings of the lower half of the modes. The modes have Bose–Einstein statistics, and the structure is frozen at every temperature. Anharmonicity, the long free paths of sound waves, any electrons' heat and a film's interfaces are left out.", "known_error": "It usually reads low, and it failed its check on changes. For about 35 chalcogenide glasses and films at room temperature, it gave a median of about 0.75 of the measured value, and 0.6 to 1.15 for eight in ten. Most bulk selenides read about 0.7, as did Ge₂Sb₂Te₅, the best-measured film, while one laboratory's films and two Te-rich glasses mostly read high. It followed the changes among bulk Ge–Ga–Se glasses, but among like tellurides it did worse than assuming none. Other temperatures are unchecked, and many such glasses soften or crystallise below 600 K.", "at_300_k_w_per_m_k": 0.184, "along_x_y_and_z_at_300_k_w_per_m_k": [0.199, 0.177, 0.177], "by_temperature_w_per_m_k": {"100 K": 0.168, "150 K": 0.177, "200 K": 0.181, "250 K": 0.183, "300 K": 0.184, "400 K": 0.185, "500 K": 0.186, "600 K": 0.186}}, "run_times": ["r²SCAN+rVV10 relaxation, perturbation theory and Allen–Feldman sums in our DFT code (97 atoms): 838 s on 16 vCPUs (AMD EPYC)."]}